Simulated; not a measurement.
{"formula": "Cu8SiSe6", "space_group": "Pmn2_1", "property": "doping limits", "method": {"name": "r²SCAN supercells of the charged native defects, at one k-point, corrected for their size, and set against HSE06's band edges", "program": "VASP 6.6.1, with our DFT code for the band edges and the permittivity, and pydefect 0.10.1 for the correction", "known_error": "Where two crystals' limits differed by 0.75 eV or more, the one with the lower value had reached the higher measured carrier density in 26 of 26 p-type pairs, mostly against three oxides, and 36 of 47 n-type ones, and in wide gaps the limits can be too hopeful by 0.7 eV or more."}, "notes": ["A limit is the Fermi level at which the first of these native defects costs nothing, and says nothing of whether a dopant dissolves or is shallow.", "The remaining notes are on the crystal's structure and ground state.", "r²SCAN puts Cu's and Ag's filled d levels too high, so such a compound's gap is typically 0.6 to 1.1 eV too narrow, and can close."], "caution": "Some of these results are doubtful; see the notes after them.", "values": {"host_band_gap_eV": 1.29, "p_type_limit_above_valence_band_eV": null, "n_type_limit_below_conduction_band_eV": 0.78, "growth_for_these_limits": "the only one that competing phases leave"}, "structure": {"cell": {"a": 7.23, "b": 7.201, "c": 10.213}, "sites": [["Cu", "2a", 0, 0.0866, 0], ["Cu", "2a", 0, 0.2516, 0.442], ["Cu", "4b", 0.2176, 0.601, 0.8134], ["Cu", "4b", 0.1886, 0.6492, 0.1274], ["Cu", "4b", 0.1868, 0.0032, 0.2069], ["Si", "2a", 0, 0.7547, 0.4762], ["Se", "2a", 0, 0.2838, 0.207], ["Se", "2a", 0, 0.5035, 0.6096], ["Se", "2a", 0, 0.7589, 0.9555], ["Se", "2a", 0, 1.0077, 0.6029], ["Se", "4b", 0.2396, 0.2519, 0.8557]], "relaxed_in": "r²SCAN", "starting_structure": "a measured one from the Crystallography Open Database"}, "ground_state": {"method": "r²SCAN", "program": "our DFT code", "energy_above_hull_meV_per_atom": 74, "magnetic_order": "none"}, "notes_on_the_results": {"notes": ["By its imaginary polar vibration the perfect crystal would distort at 0 K, and these numbers are for the undistorted form.", "The limits are from vacancies of Cu, Si and Se; the vacancy of a whole SiSe₄ ion; interstitial Cu, Si and Se; the antisites Se on Cu, Se on Si, Cu on Se, Si on Cu, Cu on Si and Si on Se. Of the sites of Cu and Se, only three each were calculated. Net charges are in brackets, with any spin. With its electrons paired, each is taken at its usual charges, or, if it has none, at growing charges of both signs, up to one that is too great for it, and beyond 4 only as far as its ions' full charges lead. Unpaired electrons are tried where one of those states has a level for them. A listed state needn't be the defect's stable one anywhere in the gap, and at a high charge may include carriers that the host traps beside it. No molecular ion was calculated as an interstitial. The supercell has 60 atoms, and its images lie 10.2 Å apart. There, at one mean-value k-point, away from Γ, VASP relaxed 85 defect structures with PBEsol, and then, with r²SCAN, each defect's best at each charge that it held. A relaxation stops, often at its first step in the second functional, once it is predicted to gain under 4 meV more in the first or 8 meV in the second, and that gain is counted. One that runs out of steps may have up to 50 meV left. The size correction (after Kumagai and Oba) uses a static permittivity taken as 16.4 to 18.5 by axis. In our DFT code's perturbation theory with r²SCAN a polar vibration is imaginary, at 25i cm⁻¹, so the crystal has no static permittivity of its own, and that vibration is taken as real and very soft.", "Aligned by the mean electrostatic potential, HSE06's valence-band top lies 0.61 eV below r²SCAN's, and its conduction-band bottom 0.09 eV above r²SCAN's, whose gap is 0.59 eV with the supercell's settings. The chemical potentials are bounded by the crystal's competing phases, calculated in our DFT code with r²SCAN at 0 K. Any lower form of its own formula is ignored. These energies put the crystal 74 meV per atom above its competing phases of other formulas, so it is taken as level with them, which narrows the chemical potentials' range or fixes them. No growth is in equilibrium with so unstable a crystal. Its own atoms' chemical potentials are on average 0.07 eV higher than those that are used, and one element's may be many times that, which could shift a limit either way.", "p-type limit: not settled, since the whole cell rearranged around one form of Se on Cu (3+), which might pin first. The structures that did settle put it at −0.03 eV or more, counted from the valence-band top into the gap. Only with the Fermi level at that value would interstitial Cu (+) cost nothing. This is with chemical potentials, counted from the elements at 0 K, of 0.00 eV for Cu, −0.97 eV for Si and −0.48 eV for Se, in equilibrium with elemental Cu, solid Cu₃Se₂ from the Materials Project and solid Cu₃SiSe₄ from OQMD.", "In that growth, with the Fermi level at the valence-band top, the formation energies, in the order in which the donors would pin it, are 0.03 eV for interstitial Cu (+), 1.73 eV for interstitial Si (2+), 2.60 eV for Se on Cu (3+), 0.95 eV for Cu on Se (+), 2.00 eV for Si on Cu (2+, spin 1/2), 3.58 eV for Se on Si (2+), 1.81 eV for Si on Cu (+), 1.87 eV for Se on Cu (+) and 2.54 eV for interstitial Si (+, spin 1/2). Where a defect costs more at a greater charge, by these energies it never takes that charge with the Fermi level in the gap. For the SiSe₄ vacancy (4+) and a lower form of Si on Cu (+) there is only a rough estimate from PBEsol, by which each would pin the Fermi level later. Interstitial Cu (+) has 4 Se at 2.36 to 2.59 Å and 3 Cu at 2.54 to 2.68 Å, and one Cu atom has moved 1.2 Å away from it.", "n-type limit: 0.78 eV, counted from the conduction-band bottom into the gap. With the Fermi level there, the Cu vacancy (−) costs nothing. This is in the same growth.", "In that growth, with the Fermi level at the conduction-band bottom, the formation energies, in the order in which the acceptors would pin it, are −0.78 eV for the Cu vacancy (−), −0.75 eV for Cu on Si (2−, spin 1/2), −0.83 eV for Cu on Si (3−), −0.70 eV for the Si vacancy (3−, spin 1/2), −0.63 eV for the Si vacancy (4−), 2.06 eV for Cu on Se (3−), 1.49 eV for Cu on Se (2−, spin 1/2), 1.10 eV for the Se vacancy (−, spin 1/2) and 1.53 eV for Cu on Se (−). Where a defect costs more at a greater charge, by these energies it never takes that charge with the Fermi level in the gap. For the Se vacancy (2−), interstitial Se (2−), a lower form of Cu on Se (−), Cu on Se (4−), Si on Se (2−) and Si on Se (−) there is only a rough estimate from PBEsol, by which each would pin the Fermi level later. Around the Cu vacancy (−), its 4 nearest Se (at first 2.40 to 2.57 Å away) move by up to 0.3 Å inwards, and its 2 nearest Cu (at first 2.58 Å away) move about 0.05 Å inwards.", "The Se vacancy (2+), the Se vacancy (+), interstitial Si (4+), interstitial Si (3+), Se on Cu (2+), Se on Si (+), Cu on Se (3+), Cu on Se (2+) and Si on Cu (3+) are left out, since each doesn't hold that charge here, and takes electrons from the valence band or from distant atoms. Whether a defect holds a charge was tested only in PBEsol or r²SCAN, so a state that is left out might be held with the Fermi level between r²SCAN's band edge and HSE06's. One of the runs for Cu on Se (3−) gave no usable energy, so a cheaper form may have been missed. A hole or an electron in a wide orbital that is made of a band's own states is taken to move with that band's edge from r²SCAN to HSE06. The formation energies above include that change, which is 2.42 eV for Se on Cu (3+), 1.21 eV for Se on Cu (+), 1.21 eV for Se on Si (2+) and 0.61 eV for Si on Cu (2+, spin 1/2)."]}, "run_times": {"this_property": ["Our DFT code, r²SCAN single point (30 atoms, 24 k-points): 47 s on 4 vCPUs (AMD EPYC).", "Our DFT code, HSE06 single point with band energies (30 atoms, 36 k-points, bands at 2 k-points): 11 min on 32 vCPUs (AMD EPYC).", "Our DFT code, r²SCAN single point with band energies (30 atoms, 32 k-points, bands at 4 k-points): 61 s on 4 vCPUs (AMD EPYC).", "Our DFT code, r²SCAN DFPT Γ-point phonons, permittivity and Born charges with their ground state (30 atoms, 72 k-points, further k-points of its own for the field's response): 12 min on 16 vCPUs (AMD EPYC).", "Our DFT code, r²SCAN DFPT Γ-point phonons with their ground state (30 atoms, 280 k-points): 26 min on 16 vCPUs (AMD EPYC).", "pydefect, finite-size charge corrections, 109 runs: 2 to 4 s each on 4 vCPUs, summing to 4.0 min.", "Its runs, timed or not, include those on the perfect crystal, and any on an element, but not those behind its hull of competing phases."]}}